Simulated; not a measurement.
{"material": "amorphous SiO₂/largely crystalline HfO₂ with an oxide layer of 50% U and 50% Zr", "family": "dipole layers between amorphous silica and largely crystalline hafnia", "design": {"dopant": "U", "codopant": "Zr", "share": 50}, "added_cations_1e14_per_cm2": {"U": 3.63, "Zr": 3.63}, "method": "Learned potentials made this structure. NEP89 quenched the two films, and PET-MAD relaxed them, and then, with every mass set to 25 u, melted the middle of the stack at 5000 K, held it at 3200 K for 4.5 ps, cooled it to 1400 K in 9 ps and then to 100 K, and relaxed it. r²SCAN at 500 eV (PAW, Γ point, dipole correction) then relaxed it for up to 12 steps, towards 0.12 eV/Å. Atoms tagged 0 stayed where the potentials put them, and those tagged 2 moved as one body. The undoped stacks' and crystalline oxides' values were calculated beforehand in the DFT code, with the same PAW files. A threshold shift is the vacuum step of a blank, which is the same stack with a layer of HfO₂, less this stack's.", "check_against_measurements": "This method missed its check: for six elements, differences between mean shifts were 0.32 V off, where 0.25 was allowed and predicting no change gives 0.44. That supports a large change's direction, and not its size. The other quantities are unchecked. No measured shift was compared for U. No measured shift was compared for Zr.", "limits": "There is no silicon channel, gate metal or fixed charge, and the layer was put at the interface by hand. The potentials have no explicit long-range electrostatics. PET-MAD's energies favour large dipoles more than r²SCAN's do, so it probably exaggerates differences between layers. The slab's free faces can set its gap. The melt's height is fixed by an assumed volume for each oxide, which the added thickness mostly repeats.", "note": "This is one small glass. Its step scatters from glass to glass by 0.6 to 1.2 V, depending on the layer, so only the mean of many is a prediction. A state's shares are as the DFT code divides it among the atoms, and another division would give other shares.", "zero_of_the_shifts": "The blank only adds HfO₂ to HfO₂, which should shift nothing, yet its vacuum step lies 0.26 ± 0.05 V from that of the stack with no layer, for an unknown cause. So the zero of these shifts is unsure by about that much, and those from the blank were mostly more negative than the measured ones. This layer's mean shift is negative from the blank and positive from the stack with no layer, so the calculation doesn't show which way it moves a threshold.", "threshold_shift_of_all_cells_V": {"mean": -0.184, "standard_error": 0.067, "cells": 123, "mean_from_the_stack_with_no_layer": 0.084}, "r2SCAN": {"vacuum_step_hafnia_less_silica_eV": -0.598, "slab_gap_eV": 1.475, "highest_filled_state_shares": {"O": 0.94, "Si": 0.0, "Hf": 0.06, "U": 0.0, "Zr": 0.0}, "lowest_empty_state_shares": {"O": 0.09, "Si": 0.0, "Hf": 0.0, "U": 0.91, "Zr": 0.0}, "threshold_shift_V": -1.256, "largest_force_left_eV_per_angstrom": 0.086, "dopants": {"U": {"effective_coordination_number": 4.36, "oxygen_bond_angstrom": 2.006, "share_of_its_oxygens_on_Si": 0.3, "share_of_its_oxygens_on_Hf": 0.4}, "Zr": {"effective_coordination_number": 5.53, "oxygen_bond_angstrom": 2.102, "share_of_its_oxygens_on_Si": 0.42, "share_of_its_oxygens_on_Hf": 0.37}}, "Si_O_Si_bridges": 41, "oxygens_on_one_Si": 14, "O_O_bonds": 0}, "structure_from_the_learned_potentials": {"cell_angstrom": [10.5, 10.5, 30.0], "elements": "O O O O O O O O O O Si O O Si O Si O Si Si Si O O Si O Si Si O O O O O O O O O Si Si Si Si O O O O Si Si Si Si O O O O O O Si O Si Si Si O Si Si O O O Si O O O O O O O Hf O O Hf O O O Hf Hf O Hf O Hf Hf Hf Hf O Hf O O Hf O O O Hf Hf Hf O O O O O O O O O O O O Hf Hf O Hf Hf O O O Hf O O Hf O O O O O Hf O O O O O O Hf O O Hf O O O O Hf O O O O O O U Zr O U U O O U O O O O Zr O O O O Zr O O Zr O", "tags": "0000001010011001100101110011100000010111111100110101001010111010101111111112112222111122112121221122222111122212112212111111212121221221221122221111111111111111111111111111", "positions_angstrom": [[5.554, 1.892, 6.323], [6.562, 4.452, 5.814], [10.26, 9.547, 7.76], [0.335, 1.472, 8.879], [4.855, 10.169, 7.687], [3.696, 0.195, 5.346], [8.794, 10.063, 14.054], [0.95, 10.071, 5.433], [2.221, 8.454, 11.732], [6.982, 8.707, 7.788], [5.445, 3.518, 6.617], [8.484, 7.532, 14.094], [3.011, 6.737, 13.639], [2.313, 3.588, 6.25], [0.058, 5.784, 8.025], [4.348, 6.502, 9.757], [9.673, 3.554, 11.89], [0.138, 5.9, 6.411], [1.889, 1.726, 8.482], [3.45, 7.797, 12.478], [4.656, 7.613, 8.592], [2.806, 5.971, 9.313], [6.614, 2.747, 16.77], [7.861, 4.111, 10.143], [2.177, 0.62, 5.806], [10.296, 10.442, 9.088], [4.572, 2.363, 11.441], [2.393, 6.457, 18.597], [5.655, 3.837, 17.548], [8.821, 9.131, 5.729], [3.919, 3.954, 6.159], [5.776, 3.847, 8.207], [0.394, 7.495, 6.061], [2.238, 0.575, 7.415], [6.264, 9.827, 5.547], [8.755, 6.949, 15.591], [7.304, 8.705, 6.174], [3.032, 1.808, 11.346], [1.124, 5.853, 9.327], [10.243, 8.451, 12.37], [8.737, 10.424, 9.719], [5.716, 5.606, 9.821], [4.307, 7.094, 11.292], [0.712, 4.015, 11.575], [7.601, 5.665, 6.257], [6.919, 4.729, 9.011], [7.445, 10.083, 10.679], [2.926, 5.744, 15.984], [7.612, 5.646, 7.879], [1.308, 5.188, 12.483], [9.173, 5.46, 5.81], [7.8, 9.008, 11.849], [2.057, 3.175, 7.798], [10.387, 9.056, 6.217], [0.695, 9.737, 10.209], [5.102, 0.3, 6.203], [5.91, 1.846, 12.239], [5.566, 8.991, 8.553], [0.765, 4.44, 10.024], [0.759, 8.408, 11.125], [8.121, 4.041, 11.768], [7.103, 7.134, 5.72], [6.918, 3.136, 12.492], [1.957, 2.213, 5.384], [8.831, 8.772, 13.081], [1.336, 4.87, 5.9], [6.091, 9.478, 9.988], [7.814, 5.344, 12.67], [1.88, 2.877, 11.854], [0.554, 7.111, 10.179], [2.814, 1.544, 9.772], [1.092, 4.264, 14.873], [5.071, 9.863, 17.66], [4.879, 7.866, 17.248], [8.034, 4.66, 20.097], [1.452, 7.256, 23.121], [5.171, 10.017, 19.75], [9.545, 0.505, 16.504], [8.451, 5.891, 24.597], [10.202, 4.591, 24.226], [4.954, 2.007, 23.124], [4.954, 5.888, 24.593], [4.837, 3.29, 19.539], [1.51, 1.754, 20.937], [1.491, 2.814, 19.13], [10.069, 5.824, 20.516], [6.7, 9.84, 24.223], [6.704, 4.595, 24.224], [1.588, 9.75, 20.719], [8.651, 2.922, 19.331], [6.7, 8.368, 22.831], [0.955, 4.029, 17.471], [1.451, 2.006, 23.125], [8.477, 9.755, 20.351], [1.45, 8.696, 24.646], [8.45, 0.638, 24.601], [6.758, 0.539, 20.533], [10.38, 0.198, 20.495], [10.2, 9.842, 24.224], [3.202, 3.117, 22.84], [10.202, 3.118, 22.838], [8.448, 8.697, 24.643], [4.955, 3.448, 24.651], [10.216, 6.252, 15.748], [1.409, 6.641, 20.999], [4.912, 7.199, 21.038], [2.826, 2.407, 14.677], [4.948, 0.638, 24.596], [10.202, 8.367, 22.834], [3.202, 8.369, 22.834], [4.074, 8.867, 13.563], [8.451, 7.256, 23.119], [3.325, 5.977, 20.477], [10.238, 1.604, 19.036], [4.951, 7.256, 23.119], [3.203, 4.591, 24.226], [8.751, 8.201, 16.64], [1.452, 5.887, 24.594], [10.473, 9.418, 18.558], [6.518, 5.98, 20.489], [6.658, 2.156, 19.358], [4.937, 5.609, 18.989], [5.889, 6.088, 17.283], [3.072, 9.88, 18.448], [8.452, 3.448, 24.651], [6.012, 1.209, 16.783], [10.199, 5.839, 22.639], [3.402, 1.872, 19.047], [8.452, 2.005, 23.126], [6.396, 9.378, 15.518], [1.451, 3.445, 24.654], [3.194, 0.59, 22.64], [10.05, 6.68, 18.669], [3.202, 5.84, 22.64], [10.197, 0.589, 22.641], [3.246, 0.346, 20.425], [4.951, 8.696, 24.647], [6.699, 0.59, 22.64], [8.665, 8.335, 18.841], [8.452, 7.114, 20.899], [1.448, 0.637, 24.598], [6.703, 5.84, 22.636], [6.704, 3.118, 22.837], [3.2, 9.843, 24.224], [2.862, 4.136, 19.872], [10.467, 3.988, 19.936], [7.137, 6.914, 18.616], [8.143, 2.82, 17.341], [1.461, 0.167, 15.203], [1.847, 8.046, 16.363], [2.724, 4.529, 14.017], [3.766, 7.728, 15.419], [1.624, 1.548, 17.286], [7.914, 10.266, 15.987], [1.181, 6.084, 17.168], [4.919, 1.69, 21.075], [3.814, 9.857, 15.966], [0.689, 2.084, 15.664], [6.901, 0.952, 11.331], [4.544, 4.476, 13.391], [5.316, 6.295, 15.216], [6.632, 3.31, 15.233], [3.559, 0.495, 14.218], [5.18, 4.486, 21.068], [9.997, 2.284, 14.361], [2.868, 0.572, 12.345], [7.625, 5.822, 15.912], [6.495, 4.926, 14.161], [5.383, 1.153, 13.595], [8.52, 1.748, 21.023], [1.515, 9.838, 17.238], [7.213, 9.732, 18.062]]}, "structure_after_r2SCAN": {"cell_angstrom": [10.5, 10.5, 30.0], "elements": "O O O O O O O O O O Si O O Si O Si O Si Si Si O O Si O Si Si O O O O O O O O O Si Si Si Si O O O O Si Si Si Si O O O O O O Si O Si Si Si O Si Si O O O Si O O O O O O O Hf O O Hf O O O Hf Hf O Hf O Hf Hf Hf Hf O Hf O O Hf O O O Hf Hf Hf O O O O O O O O O O O O Hf Hf O Hf Hf O O O Hf O O Hf O O O O O Hf O O O O O O Hf O O Hf O O O O Hf O O O O O O U Zr O U U O O U O O O O Zr O O O O Zr O O Zr O", "tags": "0000001010011001100101110011100000010111111100110101001010111010101111111112112222111122112121221122222111122212112212111111212121221221221122221111111111111111111111111111", "positions_angstrom": [[5.554, 1.892, 6.323], [6.562, 4.452, 5.814], [10.26, 9.547, 7.76], [0.335, 1.472, 8.879], [4.855, 10.169, 7.687], [3.696, 0.195, 5.346], [8.994, 10.126, 13.886], [0.95, 10.071, 5.433], [2.296, 8.508, 11.779], [6.982, 8.707, 7.788], [5.445, 3.518, 6.617], [8.662, 7.581, 14.045], [3.253, 6.762, 13.617], [2.313, 3.588, 6.25], [0.058, 5.784, 8.025], [4.379, 6.476, 9.722], [9.823, 3.538, 11.848], [0.138, 5.9, 6.411], [1.889, 1.726, 8.482], [3.569, 7.838, 12.435], [4.656, 7.613, 8.592], [2.877, 5.904, 9.245], [7.244, 2.851, 16.645], [7.948, 4.103, 10.065], [2.177, 0.62, 5.806], [10.296, 10.442, 9.088], [4.716, 2.416, 11.363], [2.814, 6.331, 18.437], [6.229, 3.901, 17.406], [8.821, 9.131, 5.729], [3.919, 3.954, 6.159], [5.776, 3.847, 8.207], [0.394, 7.495, 6.061], [2.238, 0.575, 7.415], [6.264, 9.827, 5.547], [9.144, 6.997, 15.488], [7.304, 8.705, 6.174], [3.182, 1.841, 11.291], [1.194, 5.842, 9.278], [10.298, 8.418, 12.231], [8.761, 10.387, 9.715], [5.756, 5.6, 9.835], [4.344, 7.104, 11.23], [0.859, 4.03, 11.564], [7.601, 5.665, 6.257], [6.919, 4.729, 9.011], [7.465, 10.064, 10.665], [3.354, 5.669, 15.857], [7.612, 5.646, 7.879], [1.468, 5.215, 12.462], [9.173, 5.46, 5.81], [7.813, 8.976, 11.823], [2.057, 3.175, 7.798], [10.387, 9.056, 6.217], [0.782, 9.763, 10.159], [5.102, 0.3, 6.203], [6.048, 1.913, 12.186], [5.566, 8.991, 8.553], [0.851, 4.451, 10.014], [0.881, 8.432, 11.06], [8.289, 4.051, 11.667], [7.103, 7.134, 5.72], [7.083, 3.183, 12.405], [1.957, 2.213, 5.384], [8.934, 8.788, 12.978], [1.336, 4.87, 5.9], [6.093, 9.491, 9.985], [8.041, 5.397, 12.526], [2.064, 2.928, 11.834], [0.722, 7.141, 10.109], [2.863, 1.567, 9.74], [1.378, 4.312, 14.856], [5.534, 9.862, 17.58], [5.291, 7.89, 17.193], [8.684, 4.759, 20.026], [2.059, 7.344, 22.987], [5.722, 10.089, 19.648], [9.915, 0.568, 16.402], [9.058, 5.978, 24.463], [10.809, 4.679, 24.092], [5.561, 2.095, 22.99], [5.561, 5.975, 24.46], [5.414, 3.33, 19.395], [2.109, 1.822, 20.803], [2.09, 2.85, 19.022], [10.67, 5.894, 20.399], [7.307, 9.928, 24.089], [7.311, 4.682, 24.09], [2.131, 9.837, 20.609], [9.257, 3.027, 19.221], [7.307, 8.455, 22.698], [1.403, 3.985, 17.35], [2.058, 2.093, 22.992], [9.019, 9.846, 20.218], [2.057, 8.784, 24.512], [9.056, 0.726, 24.467], [7.326, 0.637, 20.4], [10.923, 0.274, 20.395], [10.806, 9.929, 24.09], [3.81, 3.204, 22.706], [10.809, 3.205, 22.704], [9.056, 8.784, 24.51], [5.562, 3.535, 24.517], [10.643, 6.389, 15.552], [2.012, 6.734, 20.854], [5.495, 7.24, 20.899], [3.05, 2.438, 14.6], [5.555, 0.726, 24.462], [10.809, 8.455, 22.7], [3.808, 8.456, 22.7], [4.296, 8.895, 13.47], [9.058, 7.343, 22.985], [3.896, 6.01, 20.356], [10.797, 1.678, 18.936], [5.558, 7.343, 22.986], [3.81, 4.679, 24.092], [9.175, 8.253, 16.533], [2.059, 5.974, 24.461], [10.993, 9.449, 18.447], [7.102, 6.018, 20.38], [7.272, 2.235, 19.2], [5.444, 5.638, 18.873], [6.379, 6.151, 17.204], [3.592, 9.867, 18.396], [9.059, 3.536, 24.517], [6.67, 1.298, 16.646], [10.806, 5.926, 22.505], [3.999, 1.893, 18.875], [9.059, 2.092, 22.992], [6.72, 9.387, 15.503], [2.058, 3.533, 24.52], [3.801, 0.677, 22.506], [10.582, 6.701, 18.501], [3.809, 5.928, 22.506], [10.804, 0.677, 22.507], [3.81, 0.406, 20.328], [5.558, 8.783, 24.513], [7.306, 0.677, 22.506], [9.184, 8.381, 18.763], [9.066, 7.223, 20.739], [2.056, 0.724, 24.464], [7.31, 5.927, 22.502], [7.311, 3.206, 22.703], [3.807, 9.93, 24.09], [3.46, 4.149, 19.792], [11.1, 4.069, 19.832], [7.654, 6.959, 18.511], [8.77, 3.012, 17.214], [1.81, 0.161, 15.146], [2.32, 8.006, 16.302], [2.972, 4.552, 13.926], [4.19, 7.747, 15.334], [2.097, 1.524, 17.215], [8.29, 10.269, 15.891], [1.59, 6.052, 17.009], [5.509, 1.774, 20.929], [4.196, 9.889, 15.907], [1.028, 2.097, 15.668], [6.996, 0.962, 11.298], [4.828, 4.499, 13.424], [5.738, 6.377, 15.145], [7.22, 3.362, 15.089], [3.774, 0.486, 14.145], [5.817, 4.517, 20.926], [10.487, 2.21, 14.238], [3.067, 0.597, 12.283], [8.059, 5.845, 15.846], [6.833, 4.973, 14.086], [5.549, 1.254, 13.563], [9.101, 1.831, 20.894], [2.044, 9.836, 17.177], [7.688, 9.755, 17.966]]}, "run_times": ["melt and quench of 2 cells with the learned potential PET-MAD, 64 runs (172 atoms): 4,223 to 6,069 s each on 4 vCPUs (AMD EPYC).", "r²SCAN relaxation, 127 runs (172 atoms): 439 to 5,403 s each on 16 vCPUs (AMD EPYC, Intel Xeon).", "HSE06 single point, 4 runs (172 atoms): 706 to 1,193 s each on 16 vCPUs (AMD EPYC, Intel Xeon)."]}